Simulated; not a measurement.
{"formula": "Ba2AuZnGe2", "space_group": "P-6m2", "property": "electric field gradients and quadrupole couplings", "method": {"name": "r²SCAN", "program": "dft", "known_error": "These runs use's own PAW data, which differ from the ground state's."}, "notes": ["The gradients are for atoms at rest. Vzz is the tensor's principal value of largest size. A coupling is the size of eQVzz/h, for the isotope's tabulated quadrupole moment Q (Stone, IAEA, INDC(NDS)-0833, 2021). A site's number counts its element's sites in the structure's order.", "Spin–orbit coupling is left out, which can move the gradients at and beside Au. In our tests it moved some heavy elements' by next to nothing, and Bi's in Bi₂Se₃ by over half."], "caution": "Some of these results are doubtful; see the notes after them.", "structure": {"cell": {"a": 4.444, "c": 9.844}, "sites": [["Ba", "2g", 0, 0, 0.2444], ["Au", "1c", "1/3", "2/3", 0], ["Zn", "1f", "2/3", "1/3", 0.5], ["Ge", "1d", "1/3", "2/3", 0.5], ["Ge", "1e", "2/3", "1/3", 0]], "relaxed_in": "r²SCAN", "starting_structure": "a calculated one from the Open Quantum Materials Database"}, "values": {"sites": {"Ba": {"Vzz_1e21_V_per_m2": -6.75, "asymmetry": 0.0, "isotope": "137Ba", "quadrupole_coupling_size_MHz": 38.5, "highest_NQR_line_MHz": 19.3}, "Au": {"Vzz_1e21_V_per_m2": 33.0, "asymmetry": 0.0, "Vzz_axis": "along c", "isotope": "197Au", "quadrupole_coupling_size_MHz": 437, "highest_NQR_line_MHz": 219}, "Zn": {"Vzz_1e21_V_per_m2": 9.78, "asymmetry": 0.0, "isotope": "67Zn", "quadrupole_coupling_size_MHz": 28.9, "highest_NQR_line_MHz": 8.66}, "Ge1": {"Vzz_1e21_V_per_m2": -5.81, "asymmetry": 0.0, "isotope": "73Ge", "quadrupole_coupling_size_MHz": 27.5, "highest_NQR_line_MHz": 4.59}, "Ge2": {"Vzz_1e21_V_per_m2": -8.33, "asymmetry": 0.0, "isotope": "73Ge", "quadrupole_coupling_size_MHz": 39.5, "highest_NQR_line_MHz": 6.58}}}, "ground_state": {"method": "r²SCAN", "program": "dft", "energy_above_hull_meV_per_atom": 13, "magnetic_order": "none"}, "notes_on_the_results": {"notes": ["At Au, a coarser mesh of k-points changes the gradient by 5%.", "By Löwdin's projections in the DFT code, Au's d orbitals hold 9.60 electrons, and dxy + dx²−y² − (dxz + dyz)/2 − dz² is −0.08, with z along the axis of Vzz. These counts move charge from anions to cations, so they compare only between sites with like neighbours, and to about 0.03 electron. A positive imbalance makes Vzz more positive, but uneven p orbitals, which aren't counted, often outweigh it.", "The gradient at Au is less sure than the known error says. Those of linear gold(I) were 11 to 38% too small, and those of square-planar gold(III) up to 1.9 mm/s off, most of all where the measured one is near zero.", "At Ba, Zn, Ge1 and Ge2, a coarser mesh of k-points may change the gradient by up to a quarter, or by 0.04 × 10²¹ V/m² where it is small."]}, "run_times": {"this_property": ["r²SCAN single point with electric field gradients (6 atoms, 3,249 k-points): 45 s on 4 vCPUs (Intel Xeon).", "r²SCAN single point with electric field gradients on a coarser k-mesh as a check (6 atoms, 1,372 k-points): 17 s on 4 vCPUs (Intel Xeon).", "r²SCAN single point (6 atoms, 605 k-points): 16 s on 4 vCPUs (AMD EPYC).", "Together these used 5.2 vCPU-minutes."]}}